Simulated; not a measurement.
{"material": "amorphous SiO₂/largely crystalline HfO₂ with an oxide layer of 75% Hg and 25% Ta", "family": "dipole layers between amorphous silica and largely crystalline hafnia", "design": {"dopant": "Hg", "codopant": "Ta", "share": 25}, "added_cations_1e14_per_cm2": {"Hg": 5.44, "Ta": 1.81}, "method": "Learned potentials made this structure. NEP89 quenched the two films, and PET-MAD relaxed them, and then, with every mass set to 25 u, melted the middle of the stack at 5000 K, held it at 3200 K for 4.5 ps, cooled it to 1400 K in 9 ps and then to 100 K, and relaxed it. r²SCAN at 500 eV (PAW, Γ point, dipole correction) then relaxed it for up to 12 steps, towards 0.12 eV/Å. Atoms tagged 0 stayed where the potentials put them, and those tagged 2 moved as one body. The undoped stacks' and crystalline oxides' values were calculated beforehand in the DFT code, with the same PAW files. A threshold shift is the vacuum step of a blank, which is the same stack with a layer of HfO₂, less this stack's.", "check_against_measurements": "This method missed its check: for six elements, differences between mean shifts were 0.32 V off, where 0.25 was allowed and predicting no change gives 0.44. That supports a large change's direction, and not its size. The other quantities are unchecked. No measured shift was compared for Hg.", "limits": "There is no silicon channel, gate metal or fixed charge, and the layer was put at the interface by hand. The potentials have no explicit long-range electrostatics. PET-MAD's energies favour large dipoles more than r²SCAN's do, so it probably exaggerates differences between layers. The slab's free faces can set its gap. The melt's height is fixed by an assumed volume for each oxide, which the added thickness mostly repeats.", "note": "This is one small glass. Its step scatters from glass to glass by 0.6 to 1.2 V, depending on the layer, so only the mean of many is a prediction. A state's shares are as the DFT code divides it among the atoms, and another division would give other shares.", "zero_of_the_shifts": "The blank only adds HfO₂ to HfO₂, which should shift nothing, yet its vacuum step lies 0.26 ± 0.05 V from that of the stack with no layer, for an unknown cause. So the zero of these shifts is unsure by about that much, and those from the blank were mostly more negative than the measured ones.", "left_out_of_the_mean_because": "the gap was under 0.2 eV", "r2SCAN": {"vacuum_step_hafnia_less_silica_eV": -0.85, "slab_gap_eV": 0.025, "highest_filled_state_shares": {"O": 0.85, "Si": 0.0, "Hf": 0.03, "Ta": 0.0, "Hg": 0.11}, "lowest_empty_state_shares": {"O": 0.66, "Si": 0.01, "Hf": 0.02, "Ta": 0.0, "Hg": 0.31}, "threshold_shift_V": -0.252, "largest_force_left_eV_per_angstrom": 0.111, "dopants": {"Hg": {"effective_coordination_number": 2.63, "oxygen_bond_angstrom": 2.187, "share_of_its_oxygens_on_Si": 0.71, "share_of_its_oxygens_on_Hf": 0.36}, "Ta": {"effective_coordination_number": 4.37, "oxygen_bond_angstrom": 1.901, "share_of_its_oxygens_on_Si": 0.0, "share_of_its_oxygens_on_Hf": 1.0}}, "Si_O_Si_bridges": 42, "oxygens_on_one_Si": 12, "O_O_bonds": 0}, "structure_from_the_learned_potentials": {"cell_angstrom": [10.5, 10.5, 29.0], "elements": "O Si O Si O O Si Si O Si O Si O O O O Si O O O O Si Si O O O Si O O O O O Si O O O O Si O O O O Si O O Si Si Si O O O Si O O Si O O O O O O Si Si O O O O O Si Si Si Si O O O O O Hf O Hf O Hf O O O O Hf O O O Hf O O O Hf Hf O O O O O Hf O O O Hf O O O O O Hf Hf Hf Hf Hf Hf O O Hf O O O O Hf Hf O Hf O O Hf O Hf O O O O Hf Hf Hf O O O O O Ta Hg O O O O Hg O Ta O O Hg Hg Hg Hg O O O", "tags": "1100011110000011101010000110011010101000100101000000110010011111111111001212111211112212122112111112212212221221121221222122121222221111221212111111111111111111111", "positions_angstrom": [[2.681, 6.759, 10.872], [7.346, 3.613, 10.668], [5.775, 4.204, 5.368], [0.482, 7.724, 6.011], [7.397, 4.171, 7.378], [0.889, 2.73, 10.012], [5.75, 9.252, 11.009], [3.895, 9.632, 17.005], [0.262, 5.33, 14.782], [7.151, 4.893, 5.931], [1.87, 5.605, 8.246], [2.647, 4.184, 8.257], [4.549, 8.046, 6.269], [10.038, 4.964, 7.243], [6.823, 2.679, 9.442], [7.003, 5.176, 10.319], [7.371, 6.738, 10.577], [0.224, 9.252, 5.467], [7.908, 7.575, 9.308], [6.677, 8.81, 7.382], [6.693, 3.217, 12.06], [1.114, 0.074, 5.919], [10.056, 5.0, 5.611], [2.691, 8.866, 8.172], [0.391, 0.531, 7.288], [0.014, 1.51, 12.123], [1.411, 1.827, 12.938], [0.072, 7.45, 7.587], [1.223, 1.496, 5.138], [10.274, 5.997, 9.777], [2.827, 8.682, 12.775], [8.544, 4.627, 5.107], [2.931, 9.796, 9.514], [0.797, 4.043, 5.131], [1.234, 3.294, 13.608], [3.434, 2.932, 5.422], [6.837, 9.882, 9.935], [5.918, 7.465, 6.9], [4.088, 4.281, 7.521], [10.306, 6.548, 5.129], [4.349, 0.406, 17.86], [8.363, 1.619, 7.473], [0.286, 5.98, 8.267], [8.95, 3.304, 10.743], [2.669, 10.062, 5.973], [10.457, 4.321, 13.6], [9.507, 0.617, 8.095], [7.537, 9.067, 8.728], [5.611, 6.534, 8.192], [2.092, 7.518, 5.959], [8.942, 9.605, 8.2], [4.738, 3.371, 6.325], [6.086, 7.605, 11.133], [9.624, 0.98, 9.664], [7.131, 2.637, 7.862], [1.788, 3.089, 7.385], [8.566, 6.696, 11.672], [5.706, 2.26, 7.095], [6.842, 6.506, 5.963], [6.624, 6.732, 18.01], [2.837, 0.911, 9.339], [10.05, 2.136, 10.685], [2.408, 2.215, 10.226], [2.613, 1.891, 11.803], [3.14, 3.568, 9.694], [4.365, 9.366, 10.122], [10.032, 7.784, 17.787], [1.772, 9.33, 10.52], [1.98, 8.072, 11.547], [10.115, 6.344, 11.365], [1.808, 2.898, 5.747], [3.081, 8.616, 6.607], [2.016, 0.33, 20.226], [1.948, 9.098, 23.889], [4.88, 6.581, 15.516], [5.448, 9.096, 23.885], [7.527, 0.317, 17.791], [10.446, 6.913, 19.671], [7.57, 2.902, 19.177], [3.699, 2.699, 23.451], [1.863, 0.892, 14.165], [0.498, 9.187, 16.775], [5.036, 2.494, 14.042], [1.906, 5.404, 20.296], [3.701, 4.168, 22.06], [7.2, 4.167, 22.069], [3.19, 6.542, 16.627], [1.957, 6.655, 23.834], [9.028, 0.4, 20.257], [0.198, 4.171, 22.072], [7.198, 2.694, 23.456], [1.726, 7.934, 19.704], [5.447, 0.525, 20.256], [8.948, 6.654, 23.84], [3.548, 7.178, 19.829], [0.333, 1.177, 19.595], [8.463, 7.14, 15.466], [1.952, 2.022, 18.107], [0.364, 5.372, 18.104], [1.952, 3.847, 23.881], [7.202, 1.442, 21.87], [7.26, 1.073, 19.648], [3.706, 6.696, 21.875], [0.191, 1.445, 21.874], [10.354, 0.143, 17.968], [5.451, 5.286, 22.357], [0.196, 9.417, 22.075], [7.201, 6.695, 21.878], [9.024, 5.323, 20.151], [3.697, 9.416, 22.068], [8.946, 3.846, 23.889], [6.944, 6.169, 16.144], [10.049, 6.243, 16.347], [3.7, 7.948, 23.462], [3.688, 1.277, 19.552], [0.198, 7.95, 23.469], [8.948, 5.286, 22.365], [4.714, 9.385, 15.628], [5.45, 1.402, 23.821], [7.198, 7.947, 23.465], [3.697, 1.442, 21.869], [0.254, 3.149, 19.489], [7.2, 9.414, 22.071], [5.45, 6.652, 23.835], [7.142, 3.06, 14.003], [0.197, 2.698, 23.459], [3.714, 3.191, 19.474], [5.449, 0.03, 22.352], [0.2, 6.697, 21.883], [8.946, 9.098, 23.893], [1.947, 0.034, 22.358], [5.446, 3.844, 23.882], [2.134, 4.129, 18.709], [8.61, 7.835, 19.965], [8.486, 5.084, 17.023], [6.556, 4.521, 15.114], [1.946, 1.406, 23.826], [8.947, 0.034, 22.359], [9.114, 3.998, 18.613], [1.951, 5.287, 22.359], [5.38, 8.271, 20.03], [8.944, 1.404, 23.832], [3.826, 8.177, 17.786], [5.559, 5.688, 20.303], [9.046, 3.587, 13.771], [6.807, 7.105, 19.847], [4.149, 6.665, 9.514], [2.328, 9.89, 16.632], [0.471, 7.602, 11.89], [0.094, 5.04, 12.159], [1.449, 7.354, 16.096], [1.731, 1.641, 16.099], [5.719, 9.829, 12.458], [8.712, 0.902, 16.486], [9.475, 2.495, 17.032], [9.779, 10.127, 15.537], [4.813, 0.416, 14.16], [3.897, 3.549, 15.288], [4.126, 7.65, 13.892], [3.721, 4.967, 12.587], [2.629, 4.514, 16.533], [3.486, 5.778, 18.413], [7.555, 1.438, 15.114]]}, "structure_after_r2SCAN": {"cell_angstrom": [10.5, 10.5, 29.0], "elements": "O Si O Si O O Si Si O Si O Si O O O O Si O O O O Si Si O O O Si O O O O O Si O O O O Si O O O O Si O O Si Si Si O O O Si O O Si O O O O O O Si Si O O O O O Si Si Si Si O O O O O Hf O Hf O Hf O O O O Hf O O O Hf O O O Hf Hf O O O O O Hf O O O Hf O O O O O Hf Hf Hf Hf Hf Hf O O Hf O O O O Hf Hf O Hf O O Hf O Hf O O O O Hf Hf Hf O O O O O Ta Hg O O O O Hg O Ta O O Hg Hg Hg Hg O O O", "tags": "1100011110000011101010000110011010101000100101000000110010011111111111001212111211112212122112111112212212221221121221222122121222221111221212111111111111111111111", "positions_angstrom": [[2.777, 6.675, 11.001], [7.307, 3.615, 10.685], [5.775, 4.204, 5.368], [0.482, 7.724, 6.011], [7.397, 4.171, 7.378], [0.858, 2.759, 10.046], [5.747, 9.282, 11.016], [3.655, 9.69, 17.05], [0.105, 5.308, 14.855], [7.151, 4.893, 5.931], [1.87, 5.605, 8.246], [2.647, 4.184, 8.257], [4.549, 8.046, 6.269], [10.038, 4.964, 7.243], [6.811, 2.694, 9.441], [6.994, 5.194, 10.359], [7.364, 6.76, 10.601], [0.224, 9.252, 5.467], [7.893, 7.574, 9.317], [6.677, 8.81, 7.382], [6.614, 3.224, 12.066], [1.114, 0.074, 5.919], [10.056, 5.0, 5.611], [2.691, 8.866, 8.172], [0.391, 0.531, 7.288], [-0.008, 1.51, 12.136], [1.364, 1.856, 12.971], [0.072, 7.45, 7.587], [1.223, 1.496, 5.138], [10.288, 5.988, 9.791], [2.832, 8.688, 12.798], [8.544, 4.627, 5.107], [2.93, 9.771, 9.52], [0.797, 4.043, 5.131], [1.187, 3.344, 13.615], [3.434, 2.932, 5.422], [6.839, 9.887, 9.935], [5.918, 7.465, 6.9], [4.088, 4.281, 7.521], [10.306, 6.548, 5.129], [4.075, 0.463, 17.924], [8.363, 1.619, 7.473], [0.286, 5.98, 8.267], [8.906, 3.288, 10.779], [2.669, 10.062, 5.973], [10.356, 4.314, 13.646], [9.507, 0.617, 8.095], [7.537, 9.067, 8.728], [5.611, 6.534, 8.192], [2.092, 7.518, 5.959], [8.942, 9.605, 8.2], [4.738, 3.371, 6.325], [6.091, 7.639, 11.172], [9.632, 0.982, 9.664], [7.131, 2.637, 7.862], [1.788, 3.089, 7.385], [8.565, 6.735, 11.688], [5.706, 2.26, 7.095], [6.842, 6.506, 5.963], [6.416, 6.815, 18.069], [2.782, 0.888, 9.399], [10.019, 2.136, 10.701], [2.368, 2.218, 10.249], [2.578, 1.942, 11.84], [3.119, 3.562, 9.705], [4.368, 9.344, 10.113], [9.852, 7.786, 17.914], [1.792, 9.215, 10.51], [2.002, 8.021, 11.589], [10.097, 6.33, 11.377], [1.808, 2.898, 5.747], [3.081, 8.616, 6.607], [1.774, 0.405, 20.317], [1.708, 9.183, 23.987], [4.704, 6.607, 15.621], [5.209, 9.181, 23.983], [7.283, 0.406, 17.902], [10.337, 6.898, 19.768], [7.345, 2.99, 19.294], [3.459, 2.784, 23.549], [1.795, 0.942, 14.214], [0.251, 9.232, 16.882], [4.873, 2.59, 14.061], [1.605, 5.495, 20.377], [3.462, 4.253, 22.158], [6.961, 4.252, 22.167], [2.997, 6.582, 16.739], [1.717, 6.74, 23.932], [8.783, 0.465, 20.353], [-0.042, 4.256, 22.17], [6.958, 2.779, 23.554], [1.53, 8.037, 19.78], [5.205, 0.597, 20.339], [8.708, 6.739, 23.938], [3.337, 7.264, 19.931], [0.084, 1.231, 19.706], [8.339, 7.197, 15.56], [1.696, 2.087, 18.163], [0.169, 5.376, 18.174], [1.712, 3.932, 23.979], [6.963, 1.527, 21.968], [7.023, 1.163, 19.762], [3.467, 6.781, 21.973], [-0.049, 1.53, 21.972], [10.125, 0.171, 18.075], [5.211, 5.37, 22.455], [-0.044, 9.502, 22.173], [6.962, 6.78, 21.976], [8.82, 5.372, 20.251], [3.457, 9.501, 22.166], [8.707, 3.931, 23.987], [6.818, 6.225, 16.202], [9.9, 6.253, 16.421], [3.46, 8.033, 23.56], [3.452, 1.334, 19.654], [-0.042, 8.035, 23.567], [8.709, 5.372, 22.463], [4.498, 9.487, 15.661], [5.21, 1.488, 23.919], [6.959, 8.032, 23.563], [3.458, 1.526, 21.967], [0.035, 3.204, 19.6], [6.961, 9.499, 22.169], [5.21, 6.737, 23.933], [7.044, 3.116, 14.025], [-0.043, 2.784, 23.557], [3.474, 3.247, 19.584], [5.21, 0.115, 22.45], [-0.039, 6.782, 21.981], [8.707, 9.183, 23.991], [1.707, 0.119, 22.456], [5.206, 3.929, 23.98], [1.913, 4.167, 18.8], [8.418, 7.807, 20.047], [8.284, 5.126, 17.104], [6.477, 4.656, 15.019], [1.707, 1.492, 23.924], [8.707, 0.119, 22.457], [8.894, 4.039, 18.7], [1.712, 5.372, 22.457], [5.164, 8.336, 20.101], [8.705, 1.488, 23.93], [3.632, 8.237, 17.832], [5.315, 5.751, 20.375], [8.974, 3.524, 13.791], [6.551, 7.132, 19.917], [4.171, 6.634, 9.533], [2.087, 9.906, 16.666], [0.509, 7.539, 11.93], [0.013, 5.026, 12.2], [1.245, 7.363, 16.209], [1.569, 1.678, 16.154], [5.664, 9.933, 12.438], [8.488, 0.959, 16.605], [9.258, 2.543, 17.164], [9.532, 10.166, 15.644], [4.709, 0.462, 14.139], [3.76, 3.565, 15.402], [3.962, 7.654, 14.044], [3.458, 4.875, 12.6], [2.5, 4.54, 16.625], [3.222, 5.85, 18.534], [7.334, 1.521, 15.22]]}, "run_times": ["melt and quench of 2 cells with the learned potential PET-MAD, 64 runs (163 atoms): 2,090 to 4,747 s each on 4 vCPUs (AMD EPYC, Intel Xeon).", "r²SCAN relaxation, 121 runs (163 atoms): 178 to 1,068 s each on 16 vCPUs (AMD EPYC, Intel Xeon).", "HSE06 single point, 3 runs (163 atoms): 569 to 988 s each on 16 vCPUs (AMD EPYC, Intel Xeon)."]}